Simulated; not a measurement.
{"formula": "V2Ru5Rh", "space_group": "I4/mmm", "property": "relaxed structure and formation energy", "method": {"name": "r²SCAN", "program": "dft", "known_error": "On alloys and other crystals with few anions or none in our tests, it missed measured formation enthalpies by 0.05 eV per atom and volumes by 1.5% on average. Its competing phases and elements may have used any of our builds. Put on one zero, their energies agreed within 0.13 meV per atom in nine of ten, but about one magnetic run in fifty ended in another state."}, "notes": ["A learned potential took the relaxation's first steps, and DFT finished it. No distortion of lower symmetry was looked for, except any that an order of spins or orbitals brings, so the crystal may be unstable against one.", "The hull is built from a list of measured and predicted phases of these elements, in the same method. Most of those were relaxed by a learned potential and then loosely by DFT, which in a few left the potential's cell as it was.", "In our tests the cohesive energies of 22 transition metals missed by 0.4 eV per atom on average, and a compound carries its elements' errors in proportion.", "The states at the Fermi level are averaged over about 0.1 eV.", "A label such as Ru1 counts that element's sites, in the structure's order.", "The formation energy is relative to bcc V, hcp Ru and fcc Rh.", "Our list of phases has no other structure of this formula, so none was compared."], "structure": {"cell": {"a": 5.333, "c": 7.561}, "sites": [["V", "4c", 0, 0.5, 0], ["Ru", "2a", 0, 0, 0], ["Ru", "8f", 0.25, 0.25, 0.25], ["Rh", "2b", 0, 0, 0.5]], "relaxed_in": "r²SCAN", "before_relaxation": {"source": "a calculated one from the Alexandria database", "space_group": "I4/mmm", "cell": {"a": 5.385, "c": 7.619}, "sites": [["V", "4c", 0, 0.5, 0], ["Ru", "2a", 0, 0, 0], ["Ru", "8f", 0.25, 0.25, 0.25], ["Rh", "2b", 0, 0, 0.5]]}}, "values": {"formation_energy_eV_per_atom": -0.147, "energy_above_hull_meV_per_atom": 85, "cohesive_energy_eV_per_atom": 5.93, "band_gap_eV": 0.0, "states_at_fermi_level_per_eV_per_atom": 1.01, "unenhanced_sommerfeld_coefficient_mJ_per_K2_per_mol_of_atoms": 2.37, "density_g_per_cm3": 10.97, "volume_Å3_per_atom": 13.44, "magnetic_order": "none", "dimensions_of_bonding": 3, "is_polar": false, "nearest_neighbours_Å": {"Ru–Ru": 2.67, "V–Rh": 2.67, "V–Ru": 2.67}, "neighbours": {"V": "10 Ru at 2.67 Å and 2 Rh at 2.67 Å [cuboctahedron]", "Ru1": "4 V at 2.67 Å and 8 Ru at 2.67 Å [cuboctahedron]", "Ru2": "6 Ru at 2.67 Å, 4 V at 2.67 Å and 2 Rh at 2.67 Å [cuboctahedron]", "Rh": "4 V at 2.67 Å and 8 Ru at 2.67 Å [cuboctahedron]"}, "shortest_distances_of_other_pairs_Å": {"V–V": 3.77}, "lowest_mixture_of_other_formulas": [{"formula": "V3Ru5", "space_group": "Pbam", "share_of_atoms": 0.556, "formation_energy_eV_per_atom": -0.29, "structure_is_by_analogy": true}, {"formula": "Ru", "share_of_atoms": 0.278}, {"formula": "VRh3", "space_group": "P6_3/mmc", "share_of_atoms": 0.167, "formation_energy_eV_per_atom": -0.424, "structure_is_from": "the Materials Project"}], "energy_above_that_mixture_meV_per_atom": 85}, "notes_on_the_results": {"notes": ["The VRh₃ in the mixture lies 9 meV per atom below a measured form, which is in space group Pm-3m (COD 1523066).", "No lower state came from starting with parallel or opposed spins."]}, "run_times": {"relaxation_and_ground_state": ["The learned potential PET-OMat, first guess at the structure, which DFT may not use (8 atoms): 9 s on 4 vCPUs (AMD EPYC).", "r²SCAN single point, 17 runs: from 9 s (8 atoms, 432 k-points, spin-polarised, light settings) to 82 s (16 atoms, 216 k-points, spin-polarised, light settings) on 4 vCPUs, summing to 8.9 min.", "r²SCAN single point, 2 runs (8 atoms, 432 k-points, spin-polarised, light settings): 14 to 20 s each on 16 vCPUs (Intel Xeon).", "r²SCAN relaxation (8 atoms, 7×7×7 k-mesh, 6 steps): 20 s on 4 vCPUs (Intel Xeon).", "r²SCAN relaxation (8 atoms, 800 k-points, 4 steps): 9 s on 16 vCPUs (Intel Xeon).", "r²SCAN single point with band energies (8 atoms, 432 k-points, bands at 200 k-points): 30 s on 4 vCPUs (Intel Xeon).", "Together these used 51 vCPU-minutes."]}}